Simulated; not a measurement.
{"property": "core-level binding energies and their shifts (XPS)", "surface": "Ir(111), with a quarter layer of O in fcc hollows (2×2)", "species": "BH3 (borane), adsorbed whole. Its B is bonded to 3 Ir of the surface; 2 of its H are each bonded to 1 Ir of the surface.", "structure_from": "r²SCAN+rVV10 in our DFT code relaxed it, after a search with a learned potential. It's the lowest structure found in which the adsorbate stays whole, but the search also met a lower product of a reaction. In that functional it lies at -1.90 eV from the clean slab and the free adsorbate.", "series": ["Core levels after adsorption of compounds of B on Ir(111), with a quarter layer of O in fcc hollows (2×2), changing the ligands", "Core levels after adsorption of the compounds MH3 on Ir(111), with a quarter layer of O in fcc hollows (2×2), changing the central atom M"], "slab": "The slab was cut from the bulk crystal, with 4 atomic layers. The lowest 2 are held at the bulk's places. Here its cell has 64 Ir, 4 O, B and 3 H in all, on 1.02 nm², which makes 0.98 of the added species per nm².", "definition": "A binding energy is the energy that takes one electron out of that atom's core shell, with the other electrons relaxed and the nuclei held, as in the main line of an X-ray photoelectron spectrum (XPS). It counts from the Fermi level. For a shift from a gas, the clean face's work function is added. A shift is this line less the other, so that a positive one is a higher binding energy. Its initial-state part is the change in the depth of the shell's Kohn–Sham level without a hole, and its final-state part is the rest, which is negative where the hole is better screened. Satellites, multiplets and vibrations are left out.", "method": "Plane-wave PAW DFT in VASP 6.6.1, in r²SCAN, RPBE and PBEsol, all on that one structure, with a cutoff of 450 eV, real-space projectors, Gaussian smearing of 0.15 eV, a shifted 3×3 mesh, and the Coulomb kernel cut off across the vacuum. The PAW files are Ir, O, B and H. Each energy is the difference of two self-consistent total energies, with and without the hole (ΔSCF). The hole is spherical and has no spin, and the rest of the core is frozen. The runs have no spin. The electron goes to the Fermi level. Our own classical correction, for a charge and its mirror image with the calculated dipole, takes out the repulsion of the hole's periodic images. Charges are Bader's, from critic2, and count the hole's own. They're only a rough guide to a shift, since a hole makes its atom's basin swell, and the border between two atoms of one element moves easily. So a species' gain of Bader electrons overstates what the hole draws from the slab, most of all where its atom is bonded to the surface. A bond here is a distance within about 0.4 Å of the sum of two covalent radii.", "scale": "The calculation gives only differences, so each functional is made to match one measured line of each element, which no shift depends on: B 1s at 199.98 eV in BCl3 gas (as given by Beach, 1985); Ir 4f7/2 at 60.8 eV from the Fermi level in iridium (as given by the X-Ray Data Booklet).", "known_errors": "Our lab check was on faces of metals, clean and with atoms or small molecules. r²SCAN missed 19 measured shifts of the substrate's own top atoms by 0.07 eV on average, or 20% of their mean size (RPBE by 0.06 eV and PBEsol by 0.06 eV), and by 0.1 at most, and had the right sign in 15 of the 15 of 0.2 eV or more. It missed 34 binding energies by 0.20 eV on average, or 0.05% (RPBE by 0.26 eV and PBEsol by 0.27 eV), and by 0.7 at most. In a change of those from one species or surface to another it missed by 0.29 eV, or 23% of the changes' mean size. That met our own marks. It had no case like this one, with such a species on this sort of substrate, so these values' errors may be larger. On the molecules by which we chose the PAW files, r²SCAN's shifts differed on average from those of all-electron PySCF, whose whole core relaxes, by 0.10 eV for B (3%; 5 molecules; 0.12 eV in the final-state part alone). No all-electron calculation has tested the frozen core of Ir. In tests on Al, Cu or Ru, a line moved by 0.02 eV on average and 0.07 at most with the holes twice as far apart, at the same coverage (6 holes, in PBEsol); by 0.01 eV on average and 0.02 at most with a finer k-mesh (6 holes, in PBEsol); by 0.04 eV on average and 0.14 at most with a cutoff of 600 eV and exact projectors (6 holes, in r²SCAN). At the top of a tall species the holes' distance moved one by 0.11 eV. No thicker slab of a metal was tested. No shift of a surface species from a free molecule was checked against measurements, and such a one also has the error of the face's vacuum level. The lines are for this coverage, and include the field of the species in the other cells. In three PBEsol tests outside metals, a quarter of the coverage moved a line by 0.14 to 0.37 eV, or 14 to 27% of the species' change to the vacuum level. A line also depends on its structure: bonds 0.02 Å shorter moved one molecule's Hf 4f by 0.22 eV.", "substrate": {"about": "Its own lines are of a hole in a supercell of 64 atoms of the bulk crystal, at the slab's calculated lattice. The scales' crystals have lattices of their own, so even a pure metal's line can differ a little from the one that sets its scale.", "binding_energy_eV": {"Ir 4f7/2": {"r²SCAN": 60.81, "RPBE": 60.81, "PBEsol": 60.81}}, "clean_face's_work_function_eV": {"r²SCAN": 5.71, "RPBE": 5.47, "PBEsol": 5.73}, "work_function_with_the_species_in_r²SCAN_eV": 5.41}, "lines": [{"line": "B 1s", "atom": "B1", "which_is": "B in BH3, bonded to 3 H, and to 3 Ir of the surface", "atoms_like_it_with_itself": 1, "bond_lengths_ang": {"H": [1.2, 1.37, 1.38], "surface Ir": [2.06, 2.24, 2.24]}, "height_over_the_clean_face's_outermost_heavy_atom_ang": 0.5, "binding_energy_eV": {"r²SCAN": 189.05, "RPBE": 189.42, "PBEsol": 189.34}, "shifts": [{"from": "free BH3's B bonded to 3 H", "eV": {"r²SCAN": -3.08, "RPBE": -3.33, "PBEsol": -3.12}, "initial-state_part_in_r²SCAN_eV": 1.76, "final-state_part_in_r²SCAN_eV": -4.84}], "in_r²SCAN": {"bader_charge_without_and_with_the_hole_e": [1.31, -0.24], "species'_gain_of_bader_electrons_with_the_hole": 1.27, "correction_for_the_hole's_images_already_included_eV": -0.01}}, {"line": "Ir 4f7/2", "atom": "Ir2", "which_is": "surface Ir bonded to H, O and 9 Ir, and to B of the species", "atoms_like_it_with_itself": 2, "bond_lengths_ang": {"H": [1.68], "O": [2.06], "Ir": "2.64 to 2.87", "species B": [2.24]}, "height_over_the_clean_face's_outermost_heavy_atom_ang": -1.0, "binding_energy_eV": {"r²SCAN": 61.18, "RPBE": 61.15, "PBEsol": 61.13}, "shifts": [{"from": "the substrate's own line", "eV": {"r²SCAN": 0.37, "RPBE": 0.34, "PBEsol": 0.32}, "initial-state_part_in_r²SCAN_eV": 0.18, "final-state_part_in_r²SCAN_eV": 0.19}], "in_r²SCAN": {"bader_charge_without_and_with_the_hole_e": [0.26, 0.09], "correction_for_the_hole's_images_already_included_eV": 0.0}}, {"line": "Ir 4f7/2", "atom": "Ir3", "which_is": "surface Ir bonded to O and 9 Ir, and to B of the species", "atoms_like_it_with_itself": 1, "bond_lengths_ang": {"O": [2.06], "Ir": "2.67 to 2.79", "species B": [2.06]}, "height_over_the_clean_face's_outermost_heavy_atom_ang": -1.1, "binding_energy_eV": {"r²SCAN": 60.88, "RPBE": 60.87, "PBEsol": 60.86}, "shifts": [{"from": "the substrate's own line", "eV": {"r²SCAN": 0.07, "RPBE": 0.06, "PBEsol": 0.05}, "initial-state_part_in_r²SCAN_eV": -0.12, "final-state_part_in_r²SCAN_eV": 0.19}], "in_r²SCAN": {"bader_charge_without_and_with_the_hole_e": [0.02, -0.14], "correction_for_the_hole's_images_already_included_eV": 0.0}}], "agreement_of_the_functionals": {"shifts_whose_sign_they_agree_on": 2, "shifts_whose_sign_they_disagree_on": 0, "other_shifts_within_0.1_eV_of_zero_in_one_or_more": 1, "their_mean_span": "0.11 eV, or 9% of the shifts' mean size"}, "clean_face's_top_atoms'_binding_energies_in_r²SCAN_eV": ["Ir bonded to O and 9 Ir, 1.2 Å deep: 60.71", "Ir bonded to 9 Ir, 1.3 Å deep: 60.08", "Ir bonded to 12 Ir, 3.4 Å deep: 60.88"], "structure": {"about": "In Å, with z along the outward normal. The atoms with lines are numbered, and the rest of the species and the slab's nearest atoms follow.", "cell_ang": [[10.844, 0.0, 0.0], [-5.422, 9.391, 0.0], [0.0, 0.0, 20.0]], "atoms": ["B1 0.00 0.00 0.00", "Ir2 -1.55 -0.64 -1.50", "Ir3 1.12 -0.65 -1.60", "H 0.33 -0.19 1.14", "H -0.22 1.35 0.15", "H -1.28 -0.48 0.15", "Ir -0.22 1.65 -1.50", "O 2.57 -1.48 -0.40", "O -3.10 -1.52 -0.47", "O -0.23 3.45 -0.47", "Ir -0.23 0.13 -3.85", "Ir -0.24 -3.02 -1.73", "Ir 2.50 1.71 -1.73", "Ir 2.46 -3.05 -1.67", "Ir 3.87 -0.61 -1.67", "Ir -2.97 1.71 -1.72", "Ir 1.12 -2.21 -3.91", "Ir 2.47 0.14 -3.92", "Ir -2.96 -3.09 -1.67", "Ir -2.93 0.13 -3.88", "Ir -1.59 -2.20 -3.89", "Ir -4.41 -0.60 -1.66"]}, "run_times": ["the ground state of a slab in VASP, in PBEsol and then RPBE and then r²SCAN (72 atoms): 3,299 s on 16 vCPUs (AMD EPYC).", "a core hole of a slab in VASP, in PBEsol and then RPBE and then r²SCAN, 3 runs (72 atoms): 2,365 to 2,581 s each on 16 vCPUs (AMD EPYC)."]}